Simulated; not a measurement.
{"series": "A free film of polar orthorhombic (Pca2₁) HfO2 with (111) faces, 5 layers of cations thick, at its crystal's own lattice, with 2 × (H2O taken up) on each face of the cell", "what_changes": "what cancels the polarisation's bound charge", "about": "These values are gathered from the members' own records, and the series may have further members that aren't given here. A pair of members is compared in the methods that have both. The methods disagree on it if two put it in opposite orders, each by more than any stated margin, and it's otherwise too close to tell if one is within that margin. Signs are counted likewise. A percentage is null where the mean size is within the margin. Agreement between methods doesn't show that they're right.", "quantities": [{"quantity": "the film's energy over the compound's usual crystal, against free H2O at 0 K, in meV per cation", "methods_and_checks": [{"for": ["nothing"], "about": "Single points, in VASP unless another code is named, on r²SCAN+rVV10 structures that the learned potential PET-MAD searched, at 0 K with static nuclei. One-shot HSE06 is HSE06's energy and levels on r²SCAN+rVV10's orbitals, without self-consistency. r²SCAN+rVV10's adsorption energies of water, with no vibrations, against 10 heats measured on oxides' powders: 39% off on average (our mark is 25%), and 10 are too large in size; the changes between them are 59% off (mark 50%), and 26 of 33 go the right way. This missed our marks. r²SCAN+rVV10's adsorption energies of water and ammonia, with no vibrations, against 6 from thermal desorption off single faces of TiO2 and MgO: 24% off on average (our mark is 25%), and 5 are too large in size; the changes between them are 40% off (mark 50%), and 6 of 6 go the right way. This met our marks. r²SCAN+rVV10's surface energies with water, against 7 measured on powders: 62% off on average (our mark is 25%), and 0 are too large in size; the changes between them are 92% off (mark 50%), and 13 of 17 go the right way. This missed our marks. A search with twice the effort, from another seed, found a lower form, by over 0.02 J/m², in 3 of 34 films with an ending or moved ions that keep their phase. The largest gain was 0.09 J/m², or 8% of their mean surface energy. The records give the forms so found, but a film with no such start may have missed as much."}, {"for": ["1 × (H⁺ taken off on the polarisation's positive face and H⁺ added on its negative one)"], "about": "Single points, in VASP unless another code is named, on r²SCAN+rVV10 structures that the learned potential PET-MAD searched, at 0 K with static nuclei. One-shot HSE06 is HSE06's energy and levels on r²SCAN+rVV10's orbitals, without self-consistency. It hasn't been checked against measurements. A search with twice the effort, from another seed, found a lower form, by over 0.02 J/m², in 3 of 34 films with an ending or moved ions that keep their phase. The largest gain was 0.09 J/m², or 8% of their mean surface energy. The records give the forms so found, but a film with no such start may have missed as much."}], "members": [{"member": "nothing", "note": "Its faces have over 11 μC/cm² of uncancelled charge.", "r²SCAN+rVV10": 223.5, "r²SCAN": 194.7, "PBEsol": 181.0, "LDA": 160.2, "one-shot HSE06": 198.2}, {"member": "1 × (H⁺ taken off on the polarisation's positive face and H⁺ added on its negative one)", "r²SCAN+rVV10": 180.7, "r²SCAN": 160.0, "PBEsol": 144.3, "LDA": 118.6, "one-shot HSE06": 175.7}], "agreement": {"margin": 3.0, "all methods": {"on_each_member's_sign": {"agree": 2, "disagree": 0}, "on_each_pair's_order": {"agree": 1, "disagree": 0}}, "r²SCAN against r²SCAN+rVV10": {"on_each_member's_sign": {"agree": 2, "disagree": 0}, "on_each_pair's_order": {"agree": 1, "disagree": 0}, "mean_difference": -24.8, "mean_absolute_difference_as_percent_of_the_mean_size": 12.2, "mean_absolute_difference_in_changes_between_members_as_percent_of_their_mean_size": 18.9}, "PBEsol against r²SCAN+rVV10": {"on_each_member's_sign": {"agree": 2, "disagree": 0}, "on_each_pair's_order": {"agree": 1, "disagree": 0}, "mean_difference": -39.4, "mean_absolute_difference_as_percent_of_the_mean_size": 19.5, "mean_absolute_difference_in_changes_between_members_as_percent_of_their_mean_size": 14.3}, "LDA against r²SCAN+rVV10": {"on_each_member's_sign": {"agree": 2, "disagree": 0}, "on_each_pair's_order": {"agree": 1, "disagree": 0}, "mean_difference": -62.7, "mean_absolute_difference_as_percent_of_the_mean_size": 31.0, "mean_absolute_difference_in_changes_between_members_as_percent_of_their_mean_size": 2.8}, "one-shot HSE06 against r²SCAN+rVV10": {"on_each_member's_sign": {"agree": 2, "disagree": 0}, "on_each_pair's_order": {"agree": 1, "disagree": 0}, "mean_difference": -15.2, "mean_absolute_difference_as_percent_of_the_mean_size": 7.5, "mean_absolute_difference_in_changes_between_members_as_percent_of_their_mean_size": 47.4}}}, {"quantity": "the film's gap, in eV", "methods_and_checks": ["Single points, in VASP unless another code is named, on r²SCAN+rVV10 structures that the learned potential PET-MAD searched, at 0 K with static nuclei. One-shot HSE06 is HSE06's energy and levels on r²SCAN+rVV10's orbitals, without self-consistency. The crystals' ionisation energies in HSE06, one-shot or self-consistent, against 9 from photoemission on oxides and GaN: 7% off on average (our mark is 10%), and 3 are too large in size; the changes between them are 71% off (mark 50%), and 24 of 27 go the right way. This missed our marks. A search with twice the effort, from another seed, found a lower form, by over 0.02 J/m², in 3 of 34 films with an ending or moved ions that keep their phase. The largest gain was 0.09 J/m², or 8% of their mean surface energy. The records give the forms so found, but a film with no such start may have missed as much. With hydrogen on the faces, the levels depend on which of several nearly tied arrangements is lowest. In 33 of our first 94 watered films with several forms, those within 0.1 eV of each other differed by over 0.5 eV in the vacuum's step, and by up to 1.9 eV, or 30% of an ionisation energy. One-shot gaps are wider than self-consistent ones by 10% in TiO2, 32% in CeO2, and within 5% of them in our other compounds that had both."], "members": [{"member": "nothing", "note": "Its faces have over 11 μC/cm² of uncancelled charge.", "r²SCAN+rVV10": 3.59, "one-shot HSE06": 4.89}, {"member": "1 × (H⁺ taken off on the polarisation's positive face and H⁺ added on its negative one)", "r²SCAN+rVV10": 4.9, "one-shot HSE06": 6.08}], "agreement": {"margin": 0.05, "one-shot HSE06 against r²SCAN+rVV10": {"on_each_member's_sign": {"agree": 2, "disagree": 0}, "on_each_pair's_order": {"agree": 1, "disagree": 0}, "mean_difference": 1.24, "mean_absolute_difference_as_percent_of_the_mean_size": 29.2, "mean_absolute_difference_in_changes_between_members_as_percent_of_their_mean_size": 9.2}}}, {"quantity": "the vacuum's level beside the polarisation's negative face, over that beside its positive one, in eV", "methods_and_checks": ["Single points, in VASP unless another code is named, on r²SCAN+rVV10 structures that the learned potential PET-MAD searched, at 0 K with static nuclei. One-shot HSE06 is HSE06's energy and levels on r²SCAN+rVV10's orbitals, without self-consistency. It hasn't been checked against measurements. A search with twice the effort, from another seed, found a lower form, by over 0.02 J/m², in 3 of 34 films with an ending or moved ions that keep their phase. The largest gain was 0.09 J/m², or 8% of their mean surface energy. The records give the forms so found, but a film with no such start may have missed as much. With hydrogen on the faces, the levels depend on which of several nearly tied arrangements is lowest. In 33 of our first 94 watered films with several forms, those within 0.1 eV of each other differed by over 0.5 eV in the vacuum's step, and by up to 1.9 eV, or 30% of an ionisation energy."], "members": [{"member": "nothing", "note": "Its faces have over 11 μC/cm² of uncancelled charge.", "r²SCAN+rVV10": 1.64, "r²SCAN": 1.65, "PBEsol": 1.47, "LDA": 1.46}, {"member": "1 × (H⁺ taken off on the polarisation's positive face and H⁺ added on its negative one)", "r²SCAN+rVV10": 0.33, "r²SCAN": 0.33, "PBEsol": 0.32, "LDA": 0.33}], "agreement": {"margin": 0.05, "all methods": {"on_each_member's_sign": {"agree": 2, "disagree": 0}, "on_each_pair's_order": {"agree": 1, "disagree": 0}}, "r²SCAN against r²SCAN+rVV10": {"on_each_member's_sign": {"agree": 2, "disagree": 0}, "on_each_pair's_order": {"agree": 1, "disagree": 0}, "mean_difference": 0.005, "mean_absolute_difference_as_percent_of_the_mean_size": 0.5, "mean_absolute_difference_in_changes_between_members_as_percent_of_their_mean_size": 0.8}, "PBEsol against r²SCAN+rVV10": {"on_each_member's_sign": {"agree": 2, "disagree": 0}, "on_each_pair's_order": {"agree": 1, "disagree": 0}, "mean_difference": -0.09, "mean_absolute_difference_as_percent_of_the_mean_size": 9.1, "mean_absolute_difference_in_changes_between_members_as_percent_of_their_mean_size": 12.2}, "LDA against r²SCAN+rVV10": {"on_each_member's_sign": {"agree": 2, "disagree": 0}, "on_each_pair's_order": {"agree": 1, "disagree": 0}, "mean_difference": -0.09, "mean_absolute_difference_as_percent_of_the_mean_size": 9.1, "mean_absolute_difference_in_changes_between_members_as_percent_of_their_mean_size": 13.7}}}, {"quantity": "the polar shift in the film's middle, as a percentage of the crystal's", "methods_and_checks": ["Single points, in VASP unless another code is named, on r²SCAN+rVV10 structures that the learned potential PET-MAD searched, at 0 K with static nuclei. One-shot HSE06 is HSE06's energy and levels on r²SCAN+rVV10's orbitals, without self-consistency. It hasn't been checked against measurements. A search with twice the effort, from another seed, found a lower form, by over 0.02 J/m², in 3 of 34 films with an ending or moved ions that keep their phase. The largest gain was 0.09 J/m², or 8% of their mean surface energy. The records give the forms so found, but a film with no such start may have missed as much. With hydrogen on the faces, the levels depend on which of several nearly tied arrangements is lowest. In 33 of our first 94 watered films with several forms, those within 0.1 eV of each other differed by over 0.5 eV in the vacuum's step, and by up to 1.9 eV, or 30% of an ionisation energy."], "members": [{"member": "nothing", "note": "Its faces have over 11 μC/cm² of uncancelled charge.", "r²SCAN+rVV10": 71.0}, {"member": "1 × (H⁺ taken off on the polarisation's positive face and H⁺ added on its negative one)", "r²SCAN+rVV10": 104.0}]}]}